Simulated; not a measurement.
{"formula": "Au2O3", "space_group": "Fdd2", "property": "point defect", "of": {"defect": "F on O's site", "site": ["O", "8a", 0, 0, 0.0648]}, "method": {"name": "r²SCAN supercell at one k-point, searched from several starting structures in PBEsol, corrected for its size, and set against HSE06's band edges", "program": "VASP 6.6.1, with our DFT code for the band edges and the permittivity, and pydefect 0.10.1 for the correction", "known_error": "Twenty donors' levels were 0.15 eV from measured ones on average, but the seven deeper than 0.1 eV were 0.4 off and the worst 1.4; formation energies were 0.5 eV off for Schottky and Frenkel pairs, nearly all in halides, and a like calculation of neutral oxygen vacancies was 0.8 eV off."}, "notes": ["Charges from +1 to −1 were calculated, in a supercell of 80 atoms whose images lie 10.5 Å apart. There, at one mean-value k-point, away from Γ, VASP relaxed twelve defect structures with PBEsol, and then, with r²SCAN, the best at each charge that the defect held. A relaxation stops, often at its first step in the second functional, once it is predicted to gain under 4 meV more in the first or 8 meV in the second, and that gain is counted. One that runs out of steps may have up to 50 meV left. The size correction (after Kumagai and Oba) uses a static permittivity of 6.1 to 11.2 by axis. Of two sites it is on the one that is lowest at a charge of +1, by 0.67 eV in PBEsol. Its other charges were started only there, and on another site its levels may differ.", "Each charge's spin was chosen at a k-point that splits degenerate levels, and in PBEsol unless another came close there, so a higher one may be the true one. Only the nearest neighbours are listed, so longer bonds may be left out. HSE06 often makes so wide a gap too narrow, by a few tenths of an eV or, in the widest, by over 2 eV, so levels may lie further from one edge or both than is given, and one just inside the true gap may be missed. The edges' error also passes into the formation energies of charged states, and of those with a shallow or localised carrier.", "The remaining notes are on the crystal's structure and ground state.", "In our tests on compounds of Rh, Ir, Pd, Pt or Au with oxygen or a halogen, the gap in r²SCAN was typically 30 to 50% narrower than HSE06's, which may itself be too wide."], "caution": "Some of these results are doubtful; see the notes after them.", "values": {"host_band_gap_eV": 2.52, "stable_charges": [1, 0, -1], "transition_levels": [{"charges": "+1/0", "above_valence_band_eV": 1.52, "below_conduction_band_eV": 0.99}, {"charges": "0/-1", "above_valence_band_eV": 2.06, "below_conduction_band_eV": 0.46}], "formation_energy_with_fermi_level_at_valence_band_top_eV": {"+1": -0.82, "0": 0.7, "-1": 2.76}, "formation_energy_with_fermi_level_in_mid_gap_eV": 0.44, "growth_for_these_energies": {"chemical_potentials_from_elements_at_0_K_eV": {"F": -1.68, "O": -0.24}, "in_equilibrium_with": ["elemental Au", "solid AuOF from our own calculations"]}, "unpaired_electrons": {"+1": 0, "0": 1, "-1": null}, "capture_of_a_carrier": {"charge_before": 0, "captures": "hole", "zero_phonon_line_eV": 1.52, "relaxation_energy_eV": 0.16, "mean_phonon_energy_meV": 46, "huang_rhys_factor": 3.5, "classical_barrier_to_nonradiative_capture_eV": 2.84, "emission_peak_if_radiative_eV": 1.36, "emission_width_at_300_K_eV": 0.24}}, "structure": {"cell": {"a": 10.539, "b": 12.871, "c": 3.907}, "sites": [["Au", "16b", 0.1168, 0.2045, 0], ["O", "8a", 0, 0, 0.0648], ["O", "16b", 0.0188, 0.3321, 0.1348]], "relaxed_in": "r²SCAN", "starting_structure": "a measured one from the Crystallography Open Database"}, "ground_state": {"method": "r²SCAN", "program": "our DFT code", "energy_above_hull_meV_per_atom": 0, "magnetic_order": "none"}, "notes_on_the_results": {"notes": ["Aligned by the mean electrostatic potential, HSE06's valence-band top lies 0.88 eV below r²SCAN's, and its conduction-band bottom 0.39 eV above r²SCAN's, whose gap is 1.25 eV with the supercell's settings. These values leave out spin–orbit coupling, which narrows the ground state's gap by 0.02 eV. Unless it is said below, a deep level stays put while those edges move, so its depth changes by that edge's shift.", "At a charge of +1, it has 2 Au at 2.06 Å, where O had 2 Au at 1.96 Å. At a charge of 0, with one unpaired electron and 35% of the atoms' spin on one Au, it has 2 Au at 2.06 to 2.16 Å, where O had 2 Au at 1.96 Å. At a charge of −1, with two unpaired electrons and 43% of the atoms' spin on two Au, it has 2 Au at 2.17 Å, where O had 2 Au at 1.96 Å, and lies 0.3 Å off the site.", "By these energies the crystal can't form from O₂ at 1000 K and 1 bar (−1.10 eV for O), so the growth that needs the least of that gas is taken, whether or not it is the best.", "At a charge of 0 the defect can capture a hole from the valence-band top, which frees 1.52 eV. The atoms then move, by 1.3 amu^½ Å in mass-weighted distance, and give 0.16 eV to phonons, so the emission peaks at 1.36 eV. By the forces that set off that motion, the phonons' mean energy is 46 meV, and so the Huang–Rhys factor is 3.5. That makes the band 0.20 eV wide at half its height in the cold, and 0.24 eV at 300 K. The two states' parabolas cross 2.8 eV up, which is the classical barrier to capture without light. Any error in HSE06's gap passes into these energies. Stiff modes rule the phonons' mean energy, so the Huang–Rhys factor is a lower bound. In our tests in GaN, this method's emission peaks were 0.15 to 0.9 eV too low.", "The spin isn't settled, since with no unpaired electrons the charge of −1 lies only about 0.13 eV higher than with two.", "With the Fermi level less than 0.82 eV above the valence-band top its energy is below zero, so it would form until it had pushed the Fermi level back."]}, "run_times": {"this_property": ["Our DFT code, r²SCAN single point (10 atoms, 81 k-points): 7 s on 4 vCPUs (AMD EPYC).", "Our DFT code, HSE06 single point with band energies (10 atoms, 162 k-points, bands at 3 k-points): 98 s on 16 vCPUs (AMD EPYC).", "Our DFT code, r²SCAN single point with band energies (10 atoms, 192 k-points, bands at 4 k-points): 13 s on 4 vCPUs (AMD EPYC).", "Our DFT code, r²SCAN DFPT Γ-point phonons, permittivity and Born charges with their ground state (10 atoms, 160 k-points, further k-points of its own for the field's response): 37 s on 16 vCPUs (AMD EPYC).", "pydefect, finite-size charge corrections, 15 runs: 2 to 3 s each on 4 vCPUs (AMD EPYC), summing to 32 s.", "Its runs, timed or not, include those on the perfect crystal, and any on an element, but not those behind its hull of competing phases."]}}